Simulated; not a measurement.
{"formula": "Ti2Nb2In", "space_group": "C2/m", "property": "magnetic moments under pressure", "method": {"name": "r²SCAN, from cells of slightly less and more volume with the shape and atoms relaxed, at 0 K", "program": "dft", "known_error": "In our tests of r²SCAN on three strongly magnetic metals, the net moment's fall with pressure was within 12% of the measured one in two of them, but three times too small in YFe₂, and in 29 crystals whose d ln m/d ln V was 1 or more, another meta-GGA found no magnetic order in half, and typically differed by a factor of two in the rest."}, "notes": ["The remaining notes are on the crystal's structure and ground state.", "r²SCAN can give a metal moments that are too large, or that the real one lacks, and can choose the wrong order."], "structure": {"cell": {"a": 13.995, "b": 4.613, "c": 2.887, "beta": 97.05}, "sites": [["Ti", "4i", 0.3963, 0, 0.5369], ["Nb", "4i", 0.2066, 0, 0.8351], ["In", "2a", 0, 0, 0]], "relaxed_in": "r²SCAN", "starting_structure": "a calculated one from the Alexandria database"}, "values": {"log_moment_slope_with_log_volume": 1.84, "hydrostatic_bulk_modulus_GPa": 123}, "ground_state": {"method": "r²SCAN", "program": "dft", "energy_above_hull_meV_per_atom": 66, "magnetic_order": "ferromagnetic"}, "notes_on_the_results": {"notes": ["With 2% less and more volume (steps of 0.02 in ln V), and the shape and atoms relaxed, in the same magnetic order, the pressure changes by +2.56 and −2.37 GPa, which is a bulk modulus of 123 GPa. Each 1% of volume changes a by 0.33%, b by 0.33% and c by 0.35%, and the angles too.", "The integral of the spin density's size, which is 0.56 μB per atom, changes by −3.82% when squeezed and by +3.53% when stretched, so d ln m/d ln V is 1.84. The net moment changes by −0.065 and +0.055 μB per formula unit."]}, "run_times": {"this_property": ["r²SCAN relaxation in a fixed cell, 9 runs (5 atoms, 1,008 k-points, spin-polarised): from 9 s (1 step) to 69 s (5 steps) on 16 vCPUs, summing to 6.2 min."]}}